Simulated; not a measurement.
{"formula": "LiI", "space_group": "Fm-3m", "property": "relaxed structure and ground state", "method": {"name": "revPBE+D3", "program": "dft", "in_general": "The crystal is relaxed with density functional theory in a plane-wave PAW code, using revPBE+D3, with spin. That is revPBE, a GGA functional, with the D3(BJ) correction for dispersion forces. DFT starts from a learned potential's guess (PET-MAD or PET-OMat) where that lies near the starting structure, and from the starting structure too where the guess goes far. A few collinear magnetic orders are tried wherever a moment survives, and the relaxation keeps the starting symmetry unless such an order lowers it. All this is at 0 K, for perfectly ordered crystals, without zero-point energy, spin–orbit coupling or a Hubbard U.", "caveats": ["Spin–orbit coupling, which is left out, may narrow this gap. In our tests on 207 iodides, pooled over methods from PBE and r²SCAN to hybrids and G₀W₀, it took 0.2 eV off the gap in the median, and up to 0.5."]}, "values": {"volume_Å3_per_atom": 24.51, "density_g_per_cm3": 4.53, "formation_energy_eV_per_atom": -1.273, "band_gap_eV": 4.46, "least_direct_gap_eV": 4.85, "magnetic_order": "none"}, "structure": {"cell": {"a": 5.81}, "sites": [["Li", "4a", 0, 0, 0], ["I", "4b", 0.5, 0.5, 0.5]], "relaxed_in": "revPBE+D3", "starting_structure": "a measured one from the Crystallography Open Database", "before_relaxation": {"space_group": "Fm-3m", "cell": {"a": 6}, "sites": [["Li", "4a", 0, 0, 0], ["I", "4b", 0.5, 0.5, 0.5]]}}, "measured": ["Measured at an unlisted temperature: a = 6.000 Å (Wyckoff, Crystal Structures, volume 1, 1963; COD 9008669). The relaxed volume is 9.2% smaller."], "notes_on_the_results": {"notes": ["Relaxed LiI: space group Fm-3m, 2 atoms in the primitive cell, 24.51 Å³ per atom, 4.53 g/cm³", "Neighbours: Li has 6 I at 2.90 Å [LiI₆ octahedron]. I has 6 Li at 2.90 Å.", "Formation energy: −1.273 eV per atom, from bcc Li (space group Im-3m) and solid I₂ (space group Cmce).", "Magnetism: no moments survive from a start with parallel spins.", "Band gap (revPBE+D3): 4.46 eV, indirect, from a point near k = (0.17, 0.17, 0) to X. The least direct gap is 4.85 eV, at Γ. Spin–orbit coupling, which is left out, may narrow this gap. In our tests on 207 iodides, pooled over methods from PBE and r²SCAN to hybrids and G₀W₀, it took 0.2 eV off the gap in the median, and up to 0.5. Here k is in the reciprocal axes of the conventional cell."]}, "run_times": {"this_calculation": ["revPBE+D3 single point, 2 runs (2 atoms): 2 s (9×9×9 k-mesh) and 4 s (6×6×6 k-mesh, spin-polarised) on 4 vCPUs (Intel Xeon).", "revPBE+D3 relaxation (2 atoms, 6×6×6 k-mesh, 3 steps): 7 s on 4 vCPUs (Intel Xeon).", "revPBE+D3 single point with band energies, 2 runs (2 atoms, 6×6×6 k-mesh): 1 s (bands at 47 k-points) and 1 s (bands at 18 k-points) on 4 vCPUs (Intel Xeon).", "s-dftd3, D3 dispersion energies at several volumes (2 atoms): 1 s on 4 vCPUs (AMD EPYC).", "Together these used 64 vCPU-seconds."]}}